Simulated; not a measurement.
{"formula": "BN", "space_group": "F-43m", "property": "the elastic constants, and the bulk, shear and Young's moduli", "method": {"name": "small strains, starting from the crystal as relaxed in r²SCAN", "program": "VASP 6.6.1", "run_in": "r²SCAN", "as_run": ["VASP strained the relaxed crystal, in r²SCAN."], "in_general": "The cell is strained slightly along each independent direction, its atoms are relaxed, and the elastic constants are read from the stresses, in the ground state's own method and magnetic order. The moduli are Hill's means for a dense polycrystal at 0 K. They say how a perfect crystal gives at first, and nothing of when it yields or breaks. Our DFT code, VASP or ABINIT gives the forces and stresses, and our own scripts fit the constants to them. Outside our DFT code they also relax the atoms, and they correct VASP's stress for its cutoff."}, "notes": ["VASP strained the relaxed crystal, in r²SCAN."], "values": {"bulk_modulus_in_GPa": 389, "shear_modulus_in_GPa": 402, "Young's_modulus_in_GPa": 897}, "structure": {"cell": {"a": 3.61}, "sites": [["B", "4a", 0, 0, 0], ["N", "4c", 0.25, 0.25, 0.25]], "relaxed_in": "r²SCAN", "starting_structure": "a measured one from the Crystallography Open Database"}, "notes_on_the_results": {"notes": ["Elastic constants in GPa (atoms relaxed under strains of about 1%): C₁₁ = 822, C₁₂ = 172, C₄₄ = 464.", "A polycrystal, by Hill's mean: bulk modulus 389 GPa, shear modulus 402 GPa, Young's modulus 897 GPa, Poisson's ratio 0.12."]}, "run_times": {"this_calculation": ["The learned potential PET-OMat, finite-difference Hessian to precondition DFT's relaxation, 2 runs (2 atoms): 7 s each on 4 vCPUs (AMD EPYC).", "VASP, r²SCAN relaxation in a fixed cell for the elastic constants, 2 runs (2 atoms, 11×11×11 k-mesh, 2 steps): 22 to 23 s each on 4 vCPUs (AMD EPYC).", "Together these used 3.9 vCPU-minutes."]}}